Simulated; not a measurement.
{"material": "P6/mmm LaZn₅(10-10) on Fm-3m Co₂FeAl(110)", "family": "joints between two conductors", "design": {"substrate": "Co2FeAl", "film": "LaZn5", "fit": 1}, "method": "One abrupt interface between two stoichiometric slabs in vacuum, at 0 K, with the film strained to the substrate. Indices are on the axes of each space group's standard setting. Each crystal was relaxed beforehand in r²SCAN+rVV10 in VASP. The learned potential PET-MAD ranked its faces and endings, and with D3 chose the arrangement, and but for magnetic metals and some other magnets set the film's thinning and inner displacements and each slab's far face, which DFT holds as they are. r²SCAN+rVV10 in our DFT code (PAW, 480 eV, dipole correction) relaxed up to 6 Å on each side of the interface, and the same atoms of each slab alone, for up to three pairs of endings. The values are those of the pair with the highest work of separation less the cost of its two cuts, which is the potential's less what the bare slabs gain in DFT.", "check_against_measurements": {"summary": "The works were compared with published values for 30 pairs. The 6 pairs of solid elements, whose values rest on estimated surface energies, were 0.27 J/m² off (root mean square), but the 24 of a metal on a carbide, nitride or boride, mostly measured as liquid drops and then raised by 28% (the median by which the solid metals' calculated surface energies exceed their liquids' measured surface tensions), were 1.3 J/m² too high on average, and their differences hardly beat predicting none (1.15 against 1.26 J/m²). The work functions of 41 faces, nearly all of elements, were 0.31 eV off, and 0.11 eV too low on average. Works between other compounds, and the distance, are unchecked. About a fifth of the library was added after this comparison: most of its magnets, ordered alloys and semimetals, every crystal of over 24 atoms, and those with Pr, Nd or a noble gas.", "properties": {"work of separation": {"bar": "missed, with an error in a change of 1.18 J/m², against a bar of 0.45 and 1.44 for predicting no change", "least_change_taken_as_resolved": "1.45 J/m²"}, "contact potential": {"bar": "missed, with an error in a change of 0.41 eV, against a bar of 0.30 and 0.82 for predicting no change", "least_change_taken_as_resolved": "0.45 eV"}}}, "warnings": ["Nothing tests how far the two crystals would react in time, or whether this interface could be grown. Other faces, endings or oxygen contents can give very different values."], "substrate": {"formula": "Co2FeAl", "space_group": "Fm-3m", "lattice_lengths_A": [5.644, 5.644, 5.644], "face": "(110)", "cells_in_the_ending": 1, "outer_planes_before_relaxing": "Co₂FeAl, Co₂FeAl at 2.0 Å", "on_the_relaxed_bare_face": "each element's outermost atom lies at a depth of 0.0 Å for Al, 0.1 Å for Co and 0.1 Å for Fe", "bare_work_function_eV": 4.85}, "film": {"formula": "LaZn5", "space_group": "P6/mmm", "lattice_lengths_A": [5.41, 5.41, 4.183], "face": "(10-10)", "cells_in_the_ending": 1, "outer_planes_before_relaxing": "Zn, Zn₂ at 0.8 Å, Zn at 1.6 Å", "on_the_relaxed_bare_face": "each element's outermost atom lies at a depth of 0.0 Å for Zn and 3.1 Å for La", "note": "The lattice lengths are the unstrained crystal's, and the bare levels the strained film's.", "bare_work_function_eV": 4.3}, "fit": "1 cell of LaZn₅(10-10) on 1 of Co₂FeAl(110), with [0001] along [1-10], in 22.5 Å² and 42 atoms; the film is strained by +4.3% and −4.6% in the plane and +0.8% along its normal", "values": {"work_of_separation_J_per_m2": 3.32, "shortest_distance_across_A": 2.38, "contact_potential_eV": -0.56}, "standard_errors": {}, "definitions": {"work_of_separation_J_per_m2": "The energy to part the interface into two relaxed slabs, with the film still strained.", "shortest_distance_across_A": "The shortest distance between an atom of the substrate and one of the film.", "contact_potential_eV": "The film's work function less the substrate's, on the bare faces that join."}, "search": ["the learned potential PET-MAD, with D3's dispersion, relaxed 30 placings of 3 pairs of endings, and has a work of separation of 3.17 J/m² for this one", "Co₂FeAl ends, before relaxing and in one cell of its face, in Co₂FeAl, Co₂FeAl at 2.0 Å", "LaZn₅ ends, before relaxing and in one cell of its face, in Zn, Zn₂ at 0.8 Å, Zn at 1.6 Å", "the potential has no spin, and was given Ni in place of Co and Cr in place of Fe", "in the search, ferromagnetic Co₂FeAl kept its bulk's structure throughout"], "other_endings": ["in the same DFT with LaZn₅ ending in Zn, LaZn at 1.6 Å, which ranks 0.34 J/m² behind: contact potential −0.84 eV and work of separation 3.06 J/m², with a bare work function of 4.02 eV for LaZn₅ and Zn–Co nearest across (its joined cell's furthest atom, of Zn, moved 0.36 Å)", "in the same DFT with LaZn₅ ending in LaZn, Zn at 1.6 Å, Zn₂ at 2.3 Å, which ranks 0.51 J/m² behind: contact potential −1.64 eV and work of separation 2.81 J/m², with a bare work function of 3.21 eV for LaZn₅ and Zn–Co nearest across (its joined cell's furthest atom, of Fe, moved 0.22 Å)"], "bonding": "shortest distance across 2.38 Å (Zn–Co, the film's atom first); contacts within 1.17 times their covalent radii and 0.7 Å of both atoms' shortest: Zn–Co 17.8 per nm² at 2.38–2.48 Å, Zn–Al 8.9 per nm² at 2.75 Å, Zn–Fe 17.8 per nm² at 2.85–2.90 Å", "structure": {"cell_A": [[3.991, 0.0, 0.0], [0.0, 5.644, 0.0], [0.0, 0.0, 38.4]], "symbols": "Co Co Fe Al Co Co Fe Al Co Co Fe Al Co Co Fe Al Co Co Fe Al Co Co Fe Al La Zn Zn Zn Zn Zn La Zn Zn Zn Zn Zn La Zn Zn Zn Zn Zn", "substrate_atoms": 24, "positions_from_the_learned_potential_A": [[0.0, 4.23, 7.18], [0.0, 1.41, 7.18], [2.0, 2.82, 7.18], [2.0, 0.0, 7.18], [2.0, 1.41, 9.17], [2.0, 4.23, 9.17], [0.0, 0.0, 9.17], [0.0, 2.82, 9.17], [0.0, 4.23, 11.17], [0.0, 1.41, 11.17], [2.0, 2.82, 11.17], [2.0, 0.0, 11.17], [2.0, 1.41, 13.16], [2.0, 4.23, 13.16], [0.0, 0.0, 13.16], [0.0, 2.82, 13.16], [0.0, 4.23, 15.16], [0.0, 1.41, 15.16], [2.0, 2.82, 15.16], [2.0, 0.0, 15.16], [2.0, 1.41, 17.16], [2.0, 4.23, 17.16], [0.0, 0.0, 17.16], [0.0, 2.82, 17.16], [1.99, 2.81, 31.22], [3.98, 5.64, 31.21], [1.98, 5.64, 29.73], [3.98, 4.18, 28.96], [3.98, 1.46, 28.96], [1.98, 2.82, 28.11], [1.99, 0.0, 26.61], [3.98, 2.82, 26.6], [1.99, 2.82, 25.09], [3.98, 1.41, 24.29], [3.98, 4.24, 24.29], [1.99, 5.64, 23.48], [1.98, 2.82, 22.01], [3.99, 0.0, 21.89], [1.99, 0.0, 19.19], [3.98, 4.23, 19.72], [3.98, 1.42, 19.73], [1.99, 2.82, 19.07]], "relaxed_positions_A": [[0.0, 4.23, 7.18], [0.0, 1.41, 7.18], [2.0, 2.82, 7.18], [2.0, 0.0, 7.18], [2.0, 1.41, 9.17], [2.0, 4.23, 9.17], [0.0, 0.0, 9.17], [0.0, 2.82, 9.17], [0.0, 4.23, 11.17], [0.0, 1.41, 11.17], [2.0, 2.82, 11.17], [2.0, 0.0, 11.17], [2.0, 1.41, 13.16], [2.0, 4.23, 13.16], [-0.0, 0.0, 13.16], [-0.0, 2.82, 13.17], [-0.0, 4.24, 15.18], [-0.0, 1.4, 15.18], [2.0, 2.82, 15.16], [2.0, -0.0, 15.14], [1.99, 1.38, 17.15], [1.99, 4.27, 17.15], [-0.0, 0.0, 17.18], [-0.0, 2.82, 17.15], [1.99, 2.81, 31.25], [3.98, 5.64, 31.24], [1.98, 5.64, 29.75], [3.98, 4.18, 28.99], [3.98, 1.46, 28.99], [1.99, 2.82, 28.13], [1.99, -0.0, 26.64], [3.98, 2.82, 26.62], [1.99, 2.82, 25.11], [3.99, 1.41, 24.31], [3.99, 4.24, 24.32], [1.99, 5.64, 23.49], [1.99, 2.82, 22.02], [3.99, -0.0, 21.86], [1.99, 0.0, 19.22], [3.99, 4.2, 19.69], [3.99, 1.44, 19.7], [1.99, 2.82, 19.04]], "largest_force_eV_per_A": 0.037}, "run_times": ["structure search with the learned potential PET-MAD and D3 (42 atoms): 93 s on 16 vCPUs (AMD EPYC).", "r²SCAN+rVV10 relaxation of a slab in our DFT code, 7 runs (18 to 42 atoms): 32 to 697 s each on 16 vCPUs (AMD EPYC, Intel Xeon).", "r²SCAN+rVV10 single point of a slab in our DFT code, 7 runs (18 to 42 atoms): 18 to 312 s each on 16 vCPUs (AMD EPYC, Intel Xeon)."]}